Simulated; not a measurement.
{"formula": "CuScSnSe3", "space_group": "Pnma", "property": "effective masses", "method": {"name": "r²SCAN without spin–orbit coupling or phonons, as the bare bands' conductivity masses, averaged over each edge's carriers at 300 K", "program": "The DFT code and BoltzTraP2 26.3.1", "known_error": "In our tests against HSE06 with spin–orbit coupling, r²SCAN's mean masses were 8% off for the electrons of 12 semiconductors and 13% off for the holes of nine, which were mostly too light."}, "notes": ["A carrier's mass is the harmonic mean over directions.", "The distance to the next band is the least at one k-point, among the states within 0.1 eV of the edge.", "Spin–orbit coupling on its heavy atoms can change the masses markedly.", "Coordinates of k are in the reciprocal axes of the conventional cell.", "The remaining notes are on the crystal's structure and ground state.", "r²SCAN puts Cu's and Ag's filled d levels too high, so such a compound's gap is typically 0.6 to 1.1 eV too narrow, and can close."], "caution": "Some of these results are doubtful; see the notes after them.", "values": {"electron_mass_mₑ": 1.0, "electron_masses_by_direction_mₑ": {"along b": 0.74, "along a": 1.1, "along c": 1.3}, "electron_density_of_states_mass_mₑ": 1.9, "effective_density_of_conduction_states_at_300_K_per_cm3": 6.6e+19, "conduction_bottom_at": "zone-boundary point k = (0, 0.5, 0.5)", "distance_to_the_next_conduction_band_eV": 0.0, "hole_mass_mₑ": 1.4, "hole_masses_by_direction_mₑ": {"along b": 0.75, "along a": 2.2, "along c": 2.7}, "hole_density_of_states_mass_mₑ": 2.5, "effective_density_of_valence_states_at_300_K_per_cm3": 9.7e+19, "valence_top_at": "Γ", "distance_to_the_next_valence_band_eV": 0.0}, "structure": {"cell": {"a": 9.972, "b": 3.947, "c": 14.482}, "sites": [["Cu", "4c", 0.1456, 0.25, 0.1276], ["Sc", "4c", 0.3393, 0.25, 0.4598], ["Sn", "4c", 0.4508, 0.25, 0.8405], ["Se", "4c", 0.225, 0.25, 0.2874], ["Se", "4c", 0.3272, 0.25, 0.0171], ["Se", "4c", 0.4941, 0.25, 0.6128]], "relaxed_in": "r²SCAN", "starting_structure": "a calculated one from the Open Quantum Materials Database"}, "ground_state": {"method": "r²SCAN", "program": "dft", "energy_above_hull_meV_per_atom": 24, "magnetic_order": "none"}, "notes_on_the_results": {"notes": ["Two bands meet at the conduction bottom, to within 5 meV.", "HSE06 puts the valence top near k = (0.25, 0, 0.5), so the holes' masses may differ from these."]}, "run_times": {"this_property": ["r²SCAN single point with band energies, 6 runs (24 atoms, 20 k-points): from 14 s (bands at 24 k-points) to 2.0 min (bands at 320 k-points) on 16 vCPUs (AMD EPYC), summing to 5.9 min.", "BoltzTraP2, band interpolation and Boltzmann transport (24 atoms, 11 bands, 644 irreducible k-points): 9 s on 4 vCPUs (Intel Xeon).", "Together these used 95 vCPU-minutes."]}}